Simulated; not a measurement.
{"formula": "Re2O5(SO4)2", "space_group": "Pba2", "property": "electric field gradients and quadrupole couplings", "method": {"name": "r²SCAN+rVV10", "program": "dft", "known_error": "In our tests on 74 crystals, 83 quadrupole couplings of various elements lay typically 10% from the measured ones, and within 25% four times in five, though small ones can be far off."}, "notes": ["The gradients are for atoms at rest. Vzz is the tensor's principal value of largest size. A coupling is the size of eQVzz/h, for the isotope's tabulated quadrupole moment Q (Stone, IAEA, INDC(NDS)-0833, 2021). A site's number counts its element's sites in the structure's order. The gradients are calculated with harder PAW data than usual, which can change the gradients at elements other than Re by about a tenth.", "Spin–orbit coupling is left out, which can move the gradients at and beside Re. In our tests it moved some heavy elements' by next to nothing, and Bi's in Bi₂Se₃ by over half.", "The remaining notes are on the crystal's structure and ground state.", "The gap in r²SCAN+rVV10 is typically 20 to 30% too narrow, by our tests.", "With spin–orbit coupling a gap in r²SCAN+rVV10 is usually too narrow, so it needn't be nearer the real one than the gap without."], "structure": {"cell": {"a": 8.336, "b": 9.63, "c": 5.871}, "sites": [["Re", "4c", 0.1794, 0.1073, 0], ["S", "4c", 0.1358, 0.8244, 0.3337], ["O", "2a", 0, 0, 0.9217], ["O", "4c", 0.0375, 0.1463, 0.3068], ["O", "4c", 0.1101, 0.258, 0.8959], ["O", "4c", 0.159, 0.6868, 0.1973], ["O", "4c", 0.1808, 0.8062, 0.5639], ["O", "4c", 0.1929, 0.5506, 0.7995], ["O", "4c", 0.2328, 0.9294, 0.2096]], "relaxed_in": "r²SCAN+rVV10", "starting_structure": "a measured one from the Crystallography Open Database"}, "values": {"sites": {"Re": {"Vzz_1e21_V_per_m2": 13.9, "asymmetry": 0.67, "Vzz_axis": "at 54° to its shortest bond (to O)", "isotope": "187Re", "quadrupole_coupling_size_MHz": 653, "highest_NQR_line_MHz": 182}, "S": {"Vzz_1e21_V_per_m2": -6.69, "asymmetry": 0.68, "isotope": "33S", "quadrupole_coupling_size_MHz": 11.2, "highest_NQR_line_MHz": 6.03}, "O1": {"Vzz_1e21_V_per_m2": 8.15, "asymmetry": 0.57, "isotope": "17O", "quadrupole_coupling_size_MHz": 5.04, "highest_NQR_line_MHz": 1.43}, "O2": {"Vzz_1e21_V_per_m2": 13.9, "asymmetry": 0.19, "isotope": "17O", "quadrupole_coupling_size_MHz": 8.63, "highest_NQR_line_MHz": 2.57}, "O3": {"Vzz_1e21_V_per_m2": 7.37, "asymmetry": 0.09, "isotope": "17O", "quadrupole_coupling_size_MHz": 4.56, "highest_NQR_line_MHz": 1.37}, "O4": {"Vzz_1e21_V_per_m2": 15.2, "asymmetry": 0.26, "isotope": "17O", "quadrupole_coupling_size_MHz": 9.38, "highest_NQR_line_MHz": 2.78}, "O5": {"Vzz_1e21_V_per_m2": 11.6, "asymmetry": 0.11, "isotope": "17O", "quadrupole_coupling_size_MHz": 7.18, "highest_NQR_line_MHz": 2.15}, "O6": {"Vzz_1e21_V_per_m2": 6.24, "asymmetry": 0.11, "isotope": "17O", "quadrupole_coupling_size_MHz": 3.87, "highest_NQR_line_MHz": 1.16}, "O7": {"Vzz_1e21_V_per_m2": 14.0, "asymmetry": 0.24, "isotope": "17O", "quadrupole_coupling_size_MHz": 8.68, "highest_NQR_line_MHz": 2.58}}}, "ground_state": {"method": "r²SCAN+rVV10", "program": "dft", "energy_above_hull_meV_per_atom": 0, "magnetic_order": "none"}, "notes_on_the_results": {"notes": ["By Löwdin's projections, Re's d orbitals hold 4.53 electrons, and dxy + dx²−y² − (dxz + dyz)/2 − dz² is +0.02, with z along the axis of Vzz. These counts move charge from anions to cations, so they compare only between sites with like neighbours, and to about 0.03 electron. A positive imbalance makes Vzz more positive, but uneven p orbitals, which aren't counted, often outweigh it."]}, "run_times": {"this_property": ["r²SCAN+rVV10 single point with electric field gradients (34 atoms, 90 k-points, 800 eV cutoff): 72 s on 16 vCPUs (AMD EPYC).", "r²SCAN+rVV10 single point (34 atoms, 90 k-points): 35 s on 16 vCPUs (AMD EPYC).", "Together these used 29 vCPU-minutes."]}}